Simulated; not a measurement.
{"formula": "Cs2NiCrS4", "space_group": "Fddd", "property": "relaxed structure and formation energy", "method": {"name": "r²SCAN+rVV10", "program": "dft"}, "notes": ["A learned potential took the relaxation's first steps, and DFT finished it. No distortion of lower symmetry was looked for, except any that an order of spins or orbitals brings, so the crystal may be unstable against one.", "The hull is built from a list of measured and predicted phases of these elements, in the same method. Most of those were relaxed by a learned potential and then loosely by DFT, which in a few left the potential's cell as it was.", "In our tests the cohesive energies of 22 transition metals missed by 0.4 eV per atom on average, and a compound carries its elements' errors in proportion.", "Our list of phases has no other structure of this formula, so none was compared.", "r²SCAN's large moments can open a gap in a chalcogenide or pnictide of Fe, Co or Ni that is really a metal, as FeSe is, though a real gap may also be over twice as wide.", "r²SCAN+rVV10 can choose the wrong magnetic order, or give one to a crystal that really has none."], "structure": {"origin_choice": 2, "cell": {"a": 5.221, "b": 13.986, "c": 23.861}, "sites": [["Cs", "16g", 0.125, 0.125, 0.4469], ["Ni", "8a", 0.125, 0.125, 0.125], ["Cr", "8b", 0.125, 0.125, 0.625], ["S", "32h", 0.1139, 0.2876, 0.9258]], "relaxed_in": "r²SCAN+rVV10", "before_relaxation": {"source": "a calculated one from the Alexandria database", "space_group": "Fddd", "origin_choice": 2, "cell": {"a": 5.263, "b": 14.311, "c": 24.704}, "sites": [["Cs", "16g", 0.125, 0.125, 0.4489], ["Ni", "8a", 0.125, 0.125, 0.125], ["Cr", "8b", 0.125, 0.125, 0.625], ["S", "32h", 0.1126, 0.2888, 0.9245]]}}, "values": {"formation_energy_eV_per_atom": -1.044, "energy_above_hull_meV_per_atom": 40, "cohesive_energy_eV_per_atom": 3.86, "band_gap_eV": 0.22, "gap_is_direct": false, "least_direct_gap_eV": 0.37, "density_g_per_cm3": 3.85, "volume_Å3_per_atom": 27.23, "magnetic_order": "ferrimagnetic", "kind_of_order_is_decided_in_this_method": true, "net_moment_μB_per_formula_unit": 0.0, "dimensions_of_bonding": 3, "is_polar": false, "nearest_neighbours_Å": {"Cr–S": 2.13, "Ni–S": 2.2, "Cs–S": 3.46}, "neighbours": {"Cs": "8 S at 3.46 to 3.71 Å", "Ni": "4 S at 2.20 Å and 2 Cr at 2.61 Å [NiS₄ tetrahedron, angles 103 to 113°]", "Cr": "4 S at 2.13 Å and 2 Ni at 2.61 Å [CrS₄ tetrahedron]", "S": "1 Cr at 2.13 Å, 1 Ni at 2.20 Å (Cr–S–Ni 74°) and 4 Cs at 3.46 to 3.71 Å"}, "lowest_mixture_of_other_formulas": [{"formula": "Cs2Ni3S4", "space_group": "Fmmm", "share_of_atoms": 0.375, "formation_energy_eV_per_atom": -0.908, "structure_is_from": "the Materials Project"}, {"formula": "Cs3CrS4", "space_group": "Pnma", "share_of_atoms": 0.3, "formation_energy_eV_per_atom": -1.216, "structure_is_from": "Alexandria"}, {"formula": "CsCr3S5", "space_group": "C2/m", "share_of_atoms": 0.263, "formation_energy_eV_per_atom": -1.2, "structure_is_by_analogy": true}, {"formula": "Cs2S3", "space_group": "Cmc2_1", "share_of_atoms": 0.062, "formation_energy_eV_per_atom": -1.021, "structure_is_from": "the Materials Project"}], "energy_above_that_mixture_meV_per_atom": 40}, "notes_on_the_results": {"notes": ["Through its 4 S, Ni shares edges with 2 Cr. Through its 4 S, Cr shares edges with 2 Ni. That count leaves out Cs.", "The formation energy is relative to bcc Cs, ferromagnetic fcc Ni, antiferromagnetic bcc Cr and orthorhombic S₈.", "The relaxed crystal is itself among the listed phases, one from Alexandria.", "The band gap is indirect, from a point near k = (0.47, 0.87, 0.07) to Γ. Both edges of the gap belong to the spin of the negative moments. The least direct gap within one spin lies at a point near k = (0.5, 0.02, 0.04). Here k is in the reciprocal axes of the conventional cell."], "on_the_method": {"known_error": "On compounds with a large volume per atom in our tests, it missed measured formation enthalpies by 0.06 eV per atom and volumes by 1.7% on average. Its competing phases and elements may have used any of our builds. Put on one zero, their energies agreed within 0.13 meV per atom in nine of ten, but about one magnetic run in fifty ended in another state."}}, "run_times": {"relaxation_and_ground_state": ["The learned potential PET-OMat, first guess at the structure, which DFT may not use (16 atoms): 10 s on 4 vCPUs (Intel Xeon).", "r²SCAN+rVV10 single point, 5 runs (16 atoms): from 26 s (160 k-points) to 58 s (160 k-points, spin-polarised) on 4 vCPUs, summing to 3.1 min.", "r²SCAN+rVV10 single point (32 atoms, 24 k-points, spin-polarised, light settings): 4 s on one H100 GPU.", "r²SCAN+rVV10 single point, 2 runs (16 atoms, 160 k-points, spin-polarised): 31 to 38 s each on 16 vCPUs (AMD EPYC).", "r²SCAN+rVV10 relaxation (16 atoms, 40 k-points, spin-polarised, 6 steps): 6 s on one H100 GPU.", "r²SCAN+rVV10 relaxation (32 atoms, 24 k-points, spin-polarised, 6 steps): 3.5 min on 16 vCPUs (Intel Xeon).", "r²SCAN+rVV10 relaxation (16 atoms, 48 k-points, 3 steps): 22 s on 4 vCPUs (AMD EPYC 9R14).", "r²SCAN+rVV10 single point (16 atoms, 48 k-points, light settings): 24 s on 4 vCPUs (Intel Xeon).", "r²SCAN+rVV10 single point, 14 runs (spin-polarised, light settings): from 6 s (16 atoms, 48 k-points) to 94 s (32 atoms, 36 k-points) on 16 vCPUs, summing to 8.4 min.", "r²SCAN+rVV10 single point, 4 runs (spin-polarised, light settings): from 27 s to 89 s (both of those: 16 atoms, 48 k-points) on 16 vCPUs, summing to 3.6 min.", "r²SCAN+rVV10 single point (32 atoms, 24 k-points, spin-polarised, light settings): 9 s on one H100 GPU.", "r²SCAN+rVV10 relaxation (32 atoms, 24 k-points, spin-polarised, 12 steps): 1.8 min on 16 vCPUs (AMD EPYC).", "r²SCAN+rVV10 relaxation (16 atoms, 80 k-points, spin-polarised, 7 steps): 20 min on 4 vCPUs (Intel Xeon 6975P-C).", "r²SCAN+rVV10 relaxation (16 atoms, 80 k-points, spin-polarised, 7 steps): 4.2 min on 16 vCPUs (AMD EPYC).", "r²SCAN+rVV10 single point with band energies, 3 runs (16 atoms, 160 k-points, spin-polarised): from 4 s (bands at 34 k-points) to 4 s (bands at 44 k-points) on one H100 GPU, summing to 12 s.", "Together these used 7.6 vCPU-hours and 30 s of an H100."]}}